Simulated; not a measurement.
{"formula": "Ce3AgS6", "space_group": "Cmc2_1", "property": "magnetic ground state among collinear orders", "method": {"name": "r²SCAN", "program": "dft", "known_error": "On compounds of Ce, Yb and the actinides in our tests, it told rightly whether a magnet has a net moment or is an antiferromagnet in 29 of 41, and gave moments to 30 of 43 that have no magnetic order. Its competing phases and elements may have used any of our builds. Put on one zero, their energies agreed within 0.13 meV per atom in nine of ten, but about one magnetic run in fifty ended in another state."}, "notes": ["The moments are spins alone, and a site's is that within a sphere whose radius is about 0.4 of its atom's shortest bond.", "A label such as Ce2 counts that element's sites, in the structure's order.", "r²SCAN leaves the 4f electron of trivalent Ce at the Fermi level, which can make an insulator a metal. A partly filled 4f shell has several states in r²SCAN, and a calculation can end in one that is up to 0.1 eV per atom above the lowest.", "Beside the open 4f shell of trivalent Ce, Eu or Yb, the gap in r²SCAN usually opens at the 4f levels, and was 4 to 8 times too narrow in our tests on five oxides.", "The moment on Ce is the spin alone, without the orbital moment, which opposes the spin and is usually larger."], "caution": "Some of these results are doubtful; see the notes after them.", "values": {"magnetic_order": "antiferromagnetic", "kind_of_order_is_decided_in_this_method": false, "net_moment_μB_per_formula_unit": 0.0, "site_moments_μB": {"Ce2": [0.57, -0.57], "S2": [0.03, -0.03]}, "list_of_orders": [{"order": "the ground state's order (spins opposed in all of the Ce2–Ce2 pairs at 4.33 Å, all at 5.37 Å, all at 5.81 Å and none at 6.84 Å)", "energy_meV_per_magnetic_atom": -0.8}, {"order": "spins opposed in all of the Ce2–Ce2 pairs at 4.33 Å, none at 5.37 Å, all at 5.81 Å and all at 6.84 Å", "energy_meV_per_magnetic_atom": -0.6}, {"order": "spins opposed in half of the Ce2–Ce2 pairs at 4.33 Å, half at 5.37 Å, half at 5.81 Å and all at 6.84 Å", "energy_meV_per_magnetic_atom": -0.4}, {"order": "spins opposed in half of the Ce2–Ce2 pairs at 4.33 Å, half at 5.37 Å, half at 5.81 Å and none at 6.84 Å", "energy_meV_per_magnetic_atom": -0.4}, {"order": "parallel spins", "energy_meV_per_magnetic_atom": 0}]}, "structure": {"cell": {"a": 10.802, "b": 13.33, "c": 6.68}, "sites": [["Ag", "4a", 0, 0.1979, 0], ["Ce", "4a", 0, 0.3922, 0.3776], ["Ce", "8b", 0.1795, 0.1032, 0.4666], ["S", "4a", 0, 0.0267, 0.1772], ["S", "4a", 0, 0.2277, 0.631], ["S", "8b", 0.1596, 0.4716, 0.669], ["S", "8b", 0.1767, 0.273, 0.2084]], "relaxed_in": "r²SCAN", "starting_structure": "a calculated one from the Alexandria database"}, "ground_state": {"method": "r²SCAN", "program": "dft", "energy_above_hull_meV_per_atom": 17}, "notes_on_the_results": {"notes": ["By their coarse meshes of k-points, the list's energies can be several meV off.", "The lowest orders that were compared lie within 1 meV per magnetic atom of each other, so in this method the crystal would order only below about 10 K, if at all, unless other pairs of spins couple more strongly.", "The magnetic order is undecided, since the lowest states are too close to rank with confidence. One of them has a net moment of 1.0 μB per formula unit, and the values are for another. Spins are parallel out to 3.88 Å, and opposed in all of the Ce2–Ce2 pairs at 4.33 Å and in all at 5.37 Å. The spins form alternating (001) layers, 3.3 Å apart. The pairs that S bridges at over 140° are Ce–S–Ce at 5.37 Å (145°) and 5.81 Å (163°), all opposed.", "This is the lowest state found from 17 collinear starts. The list's distances and energies, per magnetic atom, are from rougher runs with fewer k-points, on the structure relaxed from parallel spins. With the full k-points, and relaxed only where that promised a gain, this state lies 0.8 meV per magnetic atom below parallel spins. Relaxing this order promised next to no gain, so its structure is the one to which the parallel start relaxed. The list leaves out further states, from −0.3 up. The atoms that count as magnetic here are 2/3 of the Ce."]}}